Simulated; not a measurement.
{"formula": "ZnO", "space_group": "P6_3mc", "property": "a dopant's or impurity's charge states, levels and formation energy", "of": {"defect": "interstitial Mn"}, "series": ["Guests between the atoms in ZnO (P6_3mc)", "Mn between the atoms in different crystals"], "results": {"r²SCAN": {"method": {"name": "r²SCAN supercell at one k-point, searched from several starting structures in PBEsol, with more supplied afterwards, corrected for its size, and set against HSE06's band edges, with the energies of the states that are stable or nearly so from a larger supercell of 140 atoms", "program": "VASP 6.6.1 for the supercells and the alignment of the band edges, and our DFT code for the host's permittivities, gap in HSE06 and competing phases, with our own scripts for the search, the relaxations and the size correction", "known_error": "As it's run here, against 10 measured levels of interstitials (all in Si or Ge), this method was 0.08 eV off on average, or 7% of the gap (18% at worst), where guessing mid-gap is 27% off. Any that it didn't find in the gap (2) count as at its edge. That passed our mark. The tests of the method as it's run here weren't blind: the calculation, and our rules for which values count, were refined after results on those cases had been seen, though nothing was fitted to them. Formation energies were checked only for 8 interstitial 3d metals in Si, and were 0.43 eV (16%) from measured ones on average, and mostly too low.", "formation_energies": "They are VASP's, all lowered by 0.15 eV, which is our DFT code's difference from it on single points at a charge of +2, each with its own elements. That is because VASP's PAW files here are lighter. At a charge of +3 the shifted energy still lies about 0.13 eV above our DFT code's."}, "values": {"host_band_gap_in_HSE06_eV": 2.54, "stable_charges": [3, 2, 1], "further_charges_may_be_stable": true, "transition_levels": [{"charges": "+3/+2", "above_valence_band_eV": 1.14, "below_conduction_band_eV": 1.4}, {"charges": "+2/+1", "above_valence_band_eV": null, "below_conduction_band_eV": null}], "formation_energy_with_fermi_level_at_valence_band_top_eV": {"+3": -2.99, "+2": -1.85, "+1": null}, "formation_energy_with_fermi_level_in_mid_gap_eV": 0.7, "growth_for_these_energies": {"favours_the_defect": "most", "chemical_potentials_from_elements_at_0_K_eV": {"Mn": -0.68}, "in_equilibrium_with": ["elemental Zn", "solid MnO from the Materials Project"]}, "unpaired_electrons": {"+3": 4, "+2": 5}}, "bader_charges": {"method": "Bader's partition of r²SCAN's density in our DFT code, on VASP's structures and spins, in units of e. They are usually much smaller than formal charges.", "by_the_cell's_charge": {"+3": {"guest": 1.76, "nearest_neighbours": [{"element": "O", "count": 5, "mean_charge": -1.26, "in_the_perfect_crystal": -1.29}]}, "+2": {"nearest_neighbours": [{"element": "O", "count": 5, "mean_charge": -1.3, "in_the_perfect_crystal": -1.29}]}}}, "second_code": {"method": "Our DFT code repeated the stable states in r²SCAN as single points on VASP's structures and spins, with its own PAW files and its own energies of the elements. It then searched each for a lower electronic state, with the spin free and the atoms held. The structures, the band edges, any change in a larger supercell and any hydrogen-like estimate are taken from the first calculation, so those aren't checked.", "levels_above_valence_band": {"(+3/+2)": {"VASP_eV": 1.14, "dft_eV": 1.27, "difference_as_percent_of_the_gap": 5.0}}, "formation_energy_from_the_elements_in_mid_gap": {"dft_eV": 0.02, "difference_as_percent": -89.5}, "search_by_charge": {"+3": "It found no state more than 0.05 eV lower.", "+2": "It found no state more than 0.05 eV lower."}}}, "HSE06": {"method": {"name": "HSE06 supercell at one k-point, with the atoms relaxed from where r²SCAN left them after a search in PBEsol, and also from where the other hybrid did, and from the structures that were supplied afterwards, and corrected for its size, with r²SCAN's changes of energy in a larger supercell of 140 atoms", "program": "Our DFT code, after the semilocal runs in VASP 6.6.1, with our own scripts for the search, the relaxations and the size correction", "known_error": "As it's run here, against 9 measured levels of interstitials (all in Si or Ge), this method was 0.13 eV off on average, or 12% of the gap (28% at worst), where guessing mid-gap is 26% off. Any that it didn't find in the gap (2) count as at its edge. That missed our pass mark, since it lacked over a fifth of the levels. It gave no value for 1 more. The tests of the method as it's run here weren't blind: the calculation, and our rules for which values count, were refined after results on those cases had been seen, though nothing was fitted to them."}, "values": {"host_band_gap_eV": 2.54, "stable_charges": null, "transition_levels": [{"charges": "+3/+2", "above_valence_band_eV": 0.93, "below_conduction_band_eV": 1.61}, {"charges": "+2/+1", "above_valence_band_eV": null, "below_conduction_band_eV": null}, {"charges": "+1/0", "above_valence_band_eV": null, "below_conduction_band_eV": null}]}}, "DD-RSH-CAM": {"method": {"name": "DD-RSH-CAM supercell at one k-point, with the atoms relaxed from where r²SCAN left them after a search in PBEsol, and also from where the other hybrid did, and from the structures that were supplied afterwards, and corrected for its size, with r²SCAN's changes of energy in a larger supercell of 140 atoms", "program": "Our DFT code, after the semilocal runs in VASP 6.6.1, with our own scripts for the search, the relaxations and the size correction", "known_error": "As it's run here, against 9 measured levels of interstitials (all in Si or Ge), this method was 0.23 eV off on average, or 20% of the gap (54% at worst), and mostly too high, where guessing mid-gap is 26% off. Any that it didn't find in the gap (2) count as at its edge. That missed our pass mark, since it lacked over a fifth of the levels. It gave no value for 1 more. The tests of the method as it's run here weren't blind: the calculation, and our rules for which values count, were refined after results on those cases had been seen, though nothing was fitted to them."}, "values": {"host_band_gap_eV": 3.94, "stable_charges": null, "transition_levels": [{"charges": "+3/+2", "above_valence_band_eV": 1.58, "below_conduction_band_eV": 2.37}, {"charges": "+2/+1", "above_valence_band_eV": null, "below_conduction_band_eV": null}, {"charges": "+1/0", "above_valence_band_eV": null, "below_conduction_band_eV": null}]}}}, "formation_energy_from_the_elements_in_mid_gap": {"about": "The guest comes from its element at 0 K, and any atom that it replaces returns to its own, so no compound limits their chemical potentials. The Fermi level is in the middle of HSE06's gap, and each method has its own lowest charge there. The elements have r²SCAN's structures and magnetic orders in each method, but for weak moments and moves worth under 0.05 eV, and any change that r²SCAN found in a larger supercell is added in each. Unless it's noted otherwise, the r²SCAN and rev-vdW-DF2 values are VASP's, shifted by our DFT code's difference from it on single points in r²SCAN. The HSE06 value comes from the same code and supercells as its levels, with no dispersion forces. The rev-vdW-DF2 value comes from single points in VASP on r²SCAN's structures and spins, at each charge within 0.5 eV of the lowest in r²SCAN. HSE06's and rev-vdW-DF2's formation energies haven't been checked against measurements. The charge in mid-gap is +2 in r²SCAN, +3 in rev-vdW-DF2.", "r²SCAN": {"program": "VASP, shifted towards our DFT code", "charge": 2, "energy_eV": 0.02}, "HSE06": {"no_value": "It isn't settled in this method."}, "rev-vdW-DF2": {"program": "VASP, shifted towards our DFT code", "charge": 3, "energy_eV": 0.89}, "agreement": {"on_the_sign": "too near zero to tell", "spread_eV": 0.87, "spread_as_percent_of_the_mean_size": 191}}, "explaining_quantities": {"about": "These are for the first supercell, and the charges that came out stable, except those whose energy is only an estimate. Each functional relaxes from the last one's structure, and stops once it's predicted to gain under 8 meV more (16 in r²SCAN, after its first step), so distances may be a few hundredths of an Å off its own minimum, or still the last one's. One k-point can split bonds that should be equal, by as much as 6% for a soft centre in a narrow gap, and so a splitting of that size doesn't show a real distortion. A guest's move off its site may be false too. Orbitals are Kohn–Sham ones at the supercell's one k-point, which misses the band edges, and count from that functional's own valence-band top with no correction for the cell's charge, so they aren't transition levels. The nearest atoms needn't all be bonded.", "host_band_edges_on_r²SCAN's_structure_with_the_mean_potentials_aligned": {"r²SCAN": {"valence_band_top_eV": 0.0, "conduction_band_bottom_eV": 1.23}, "HSE06": {"valence_band_top_eV": -0.91, "conduction_band_bottom_eV": 1.63}}, "host_static_permittivity_in_r²SCAN_principal_values": [8.8, 8.8, 9.7], "r²SCAN": {"moments_and_shares": "within VASP's atomic spheres", "by_charge": {"+3": {"nearest_atoms_Å": {"O": [1.88, 1.88, 1.97, 2.01, 2.17]}, "largest_move_of_a_host_atom_Å": 2.21, "the_cell's_moment_μB": 4, "moment_on_the_guest_μB": 3.65, "highest_filled_orbital": {"eV": 0.23, "percent_on_the_guest": 32}, "lowest_empty_orbital": {"eV": 1.96, "percent_on_the_guest": 43}}, "+2": {"nearest_atoms_Å": {"O": [1.96, 2.18, 2.19, 2.22, 2.27]}, "largest_move_of_a_host_atom_Å": 0.94, "the_cell's_moment_μB": 5, "moment_on_the_guest_μB": 4.39, "highest_filled_orbital": {"eV": 0.29, "percent_on_the_guest": 57}, "lowest_empty_orbital": {"eV": 1.94, "percent_on_the_guest": 2}}}}, "HSE06": {"moments_and_shares": "Hirshfeld's and Voronoi's, in our DFT code", "by_charge": {"+3": {"is_settled": false, "nearest_atoms_Å": {"O": [1.88, 1.88, 1.95, 2.0, 2.17]}, "largest_move_of_a_host_atom_Å": 2.22, "the_cell's_moment_μB": 4, "moment_on_the_guest_μB": 3.66, "highest_filled_orbital": {"eV": 0.08, "percent_on_the_guest": 14}, "lowest_empty_orbital": {"eV": 3.32, "percent_on_the_guest": 4}}, "+2": {"is_settled": false, "nearest_atoms_Å": {"O": [1.95, 2.17, 2.19, 2.22, 2.26]}, "largest_move_of_a_host_atom_Å": 0.97, "the_cell's_moment_μB": 5, "moment_on_the_guest_μB": 4.41, "highest_filled_orbital": {"eV": 0.14, "percent_on_the_guest": 43}, "lowest_empty_orbital": {"eV": 3.22, "percent_on_the_guest": 2}}}}, "DD-RSH-CAM": {"moments_and_shares": "Hirshfeld's and Voronoi's, in our DFT code", "by_charge": {"+3": {"is_settled": false, "nearest_atoms_Å": {"O": [1.87, 1.88, 1.94, 1.99, 2.15]}, "largest_move_of_a_host_atom_Å": 2.24, "the_cell's_moment_μB": 4, "moment_on_the_guest_μB": 3.76, "highest_filled_orbital": {"eV": -0.02, "percent_on_the_guest": 4}, "lowest_empty_orbital": {"eV": 4.73, "percent_on_the_guest": 1}}, "+2": {"is_settled": false, "nearest_atoms_Å": {"O": [1.97, 2.18, 2.18, 2.22, 2.24]}, "largest_move_of_a_host_atom_Å": 0.99, "the_cell's_moment_μB": 5, "moment_on_the_guest_μB": 4.53, "highest_filled_orbital": {"eV": -0.17, "percent_on_the_guest": 18}, "lowest_empty_orbital": {"eV": 4.62, "percent_on_the_guest": 2}}}}}, "structure": {"host": {"relaxed_in": "r²SCAN", "relaxed_by": "our DFT code", "cell": {"a": 3.235, "c": 5.212}, "sites": [["Zn", "2b", "1/3", "2/3", 0], ["O", "2b", "1/3", "2/3", 0.3796]], "starting_structure": "a measured one from the Crystallography Open Database"}, "defect_in_r²SCAN": {"supercell_vectors_Å": [[9.706, 0.0, 0.0], [4.853, 8.406, 0.0], [0.0, 0.0, 10.423]], "the_16_nearest_atoms_from_the_guest_by_charge_Å": {"+3": [["O", 1.76, 0.65, -0.13], ["O", -1.76, 0.65, -0.13], ["O", 0.0, -0.21, -1.96], ["O", 0.0, 0.03, 2.01], ["O", -0.01, -2.17, 0.06], ["Zn", 0.0, -1.86, 2.07], ["Zn", -1.75, 0.72, -2.17], ["Zn", 1.75, 0.71, -2.17], ["Zn", 0.0, -2.18, -2.02], ["Zn", 1.6, 2.51, 0.47], ["Zn", -1.61, 2.52, 0.47], ["Zn", 3.29, -0.36, 0.54], ["Zn", -3.3, -0.36, 0.54], ["O", 0.0, 3.4, -0.2], ["Zn", -1.63, 0.67, 3.0], ["Zn", 1.64, 0.67, 3.0]], "+2": [["O", 0.01, 1.46, 1.31], ["O", -1.53, -1.23, 0.95], ["O", 1.55, -1.22, 0.95], ["O", -1.51, 0.46, -1.56], ["O", 1.57, 0.47, -1.57], ["Zn", 0.03, 1.65, -1.89], ["Zn", -1.71, -1.53, -1.1], ["Zn", 1.75, -1.5, -1.08], ["Zn", -1.74, 0.62, 1.89], ["Zn", 1.76, 0.62, 1.89], ["O", 0.02, -2.31, -1.57], ["Zn", 0.01, -2.33, 1.69], ["Zn", -3.18, 1.43, -0.96], ["Zn", 3.23, 1.43, -0.96], ["O", -3.22, 1.47, 1.01], ["O", 3.25, 1.48, 1.01]]}}}, "notes": {"on all the methods": ["Charges from +5 to +1 were calculated, in a supercell of 72 atoms whose images lie 9.7 Å apart. There, at one mean-value k-point, away from Γ, VASP relaxed 78 defect structures with PBEsol, and then, with r²SCAN, the best at each charge that the defect held. A relaxation stops, often at its first step in the second functional, once it is predicted to gain under 4 meV more in the first or 8 meV in the second (16 after its first step), and that gain is counted. One that runs out of steps may have up to 50 meV left. The size correction (after Kumagai and Oba) uses a static permittivity of 8.8 to 9.7 by axis. Of the structures in PBEsol, 36 began from random places, at charges of +4, +3 and +2, and two of these came to no usable end. Where PBEsol left other forms near the best there, the lowest few were relaxed in r²SCAN too. Last, eight in PBEsol began from the best structure of a nearby charge. That stage found no clearly lower state that is counted. Since the first supercell's size can decide between close structures, one more of them, at a charge of +3, was relaxed in r²SCAN in a larger one too. No clearly lower state came of that. After all that, one more structure was supplied, since other runs of ours suggested a lower state or a further stable charge. At +3 there was one that we had reached by relaxations, at this charge or others, from a structure that our searches by DFT had found for another guest in this crystal. That one was relaxed in r²SCAN in the first supercell and, if it was sound there, in the larger one, which decides. That lowered r²SCAN's own state by 0.57 eV at +3. Each form that we had reached so was also tried in PBEsol at any nearby charge where it seemed promising, and only the best were supplied.", "But for what was supplied, only its likeliest places and some random ones were calculated, so a lower one may have been missed.", "A guest that takes a host atom's site, and leaves that atom between the others, can count as this defect too, but the search often misses such forms. The values aren't compared with those of the two as separate defects, which may cost less.", "At a charge of +3 it has pushed one Zn so far that it may have taken that atom's site, and left that atom as the interstitial. The two may then cost less apart.", "Only the nearest neighbours are listed, so longer bonds may be left out.", "Every value leaves out spin–orbit coupling, which in r²SCAN narrows the host's gap by 0.02 eV (2%).", "The host was relaxed with its symmetry kept. On a coarser k-mesh that both codes took, VASP's gap with the supercell's PAW files differs from our DFT code's in HSE06 by −0.058 eV (−2.3%), and in DD-RSH-CAM by −0.083 eV (−2.1%). The conduction-band bottom is set by our DFT code's gap, so depths below it from VASP's cells would change by as much against VASP's own.", "DD-RSH-CAM's share of exact exchange comes from the electronic permittivity in r²SCAN, and wasn't made self-consistent. Fitted to the screening in the random-phase approximation on r²SCAN's bands, its inverse range is 1.40 Å⁻¹.", "The search can still miss a lower structure. In 91 settled defects of a random sample, twelve further random starting structures at each charge that they held lowered the least energy at some Fermi level by over 0.1 eV in 11, in r²SCAN's first supercell. The median of those falls was 0.4 eV (17% of the gap), and the largest 1.9 eV. Counting unstable charges too, 27 of 424 states fell by over 0.1 eV. This record's values include no such further random structures.", "To scale any error here, 0.1 eV is 3.9% of this crystal's gap in HSE06. The tests and other runs of ours that the methods' notes cite mostly used earlier builds of the programs."], "on r²SCAN": ["Aligned by the mean electrostatic potential, HSE06's valence-band top lies 0.92 eV below r²SCAN's, and its conduction-band bottom 0.40 eV above r²SCAN's, whose gap is 1.23 eV with the supercell's settings. Unless it is said below, a deep level stays put while those edges move, so its depth changes by that edge's shift.", "With r²SCAN, VASP also relaxed the states that are stable or nearly so in a larger supercell, of 140 atoms whose images lie 12.4 Å apart, and corrected them likewise. That changed their energies by −0.33 eV at +4, +0.19 eV at +3 and −0.06 eV at +2. The results include those changes, while the structures and the relaxation that follows a capture are the first cell's. Any other charge takes the change of the nearest one that was repeated. A still larger cell might move (+3/+2) by up to as much again, either way.", "The level (+2/+1) isn't given: a further electron may well be held like the one before it, but this method can't show how deeply. It isn't known whether the defect can turn negative.", "At a charge of +3, with four unpaired electrons and 94% of the atoms' spin on one Mn, it has 5 O at 1.88 to 2.17 Å, and one Zn atom has moved 2.2 Å away from it. At a charge of +2, with five unpaired electrons and 92% of the atoms' spin on one Mn, it has 5 O at 1.96 to 2.27 Å, and one Zn atom has moved 0.9 Å away from it.", "From its element at 0 K, whatever else that would form, it costs 0.68 eV less.", "At a charge of +3 the defect can capture an electron from the conduction-band bottom, which frees 1.40 eV. Its luminescence isn't settled, since with the atoms held the charge of +2 didn't stay on the defect, so these numbers are only for information. The atoms then rearrange, by 25.5 amu^½ Å in mass-weighted distance, and give 0.92 eV to phonons, so the emission peaks at 0.48 eV. An atom moves by 1.5 Å or more, even to the nearest copy of the final structure. Any error in HSE06's gap passes into these energies. So this capture's relaxation may include a step from one well to another, which one pair of parabolas doesn't describe, and no phonon energy, Huang–Rhys factor, barrier or width is given.", "At a charge of +3 at least one starting structure didn't settle, or moved atoms too far out for this cell, and is left out. Where Mn has a partly filled d or f shell, its levels are less sure, since r²SCAN misplaces such a shell.", "These further numbers aren't settled. By r²SCAN's own states, at +5, +4, +3, +2 and +1, (+2/+1) lies 2.76 eV inside the conduction band. A level so far inside a band says little of the defect, since one of its two states is then far from the lowest at its charge.", "Whether a charge more negative than +1 is stable isn't known, since that turns on an energy that this method can't give.", "These numbers aren't settled, and are only for information. With the Fermi level at the valence-band top, the formation energy came out at 0.57 eV or less at a charge of +1 and 3.08 eV or less at 0. A bound isn't a run's energy, but that of the next charge with a weakly bound carrier added.", "No formation energy is given at a charge of +5, where the spin that lay lowest in PBEsol had some of its charge in a band, so that the one that was kept may be an excited state.", "O₂ is taken as no richer than at 1000 K and 1 bar, and all else is at 0 K. With the Fermi level less than 1.00 eV above the valence-band top its energy is below zero, so it would form until it had pushed the Fermi level back.", "The size correction reaches 3.9 eV in the first supercell, so the energy at a charge of +4 and +3 is less sure. HSE06 often makes so wide a gap too narrow, by a few tenths of an eV or, in the widest, by over 2 eV, so levels may lie further from one edge or both than is given, and one just inside the true gap may be missed. The edges' error also passes into the formation energies of charged states, and of those with a shallow or localised carrier.", "The chemical potentials rest on energies at 0 K in r²SCAN, by our DFT code, of the elements, the host and any competing phases, each relaxed within its symmetry and searched for lower magnetic states in small cells. Those phases were picked from lists of known and predicted crystals by earlier calculations and learned potentials' estimates, so one may have been missed. Unmeasured cells that seem to be only the host with a little of the guest weren't counted."], "on HSE06": ["Our DFT code then relaxed the perfect cell and ten of the defect's structures in HSE06, on the same lattice. The perfect cell's atoms moved by up to 0.01 Å, which gained 0.00 eV, and the defect's structures were given the same moves beforehand. The valence-band top and the gap of 2.54 eV are HSE06's by our DFT code for the crystal's own cell, whose atoms were relaxed likewise, but on a k-mesh and with its symmetry kept. That hardly changed the gap.", "At each structure's end our DFT code searched for a lower electronic state, with the net spin free. The atoms were held in that search, so it can miss a state that is lower only once they have moved. At a charge of +5 it found a state 0.64 eV lower, with a net moment of 2.0 μB, which isn't counted, since a carrier is in a band or a wide orbital there, which gains too much by exchange with itself in so small a cell. At a charge of +1 it found a state 2.86 eV lower, with a net moment of 6.0 μB, which isn't counted, since a carrier is in a band or a wide orbital there, which gains too much by exchange with itself in so small a cell.", "At a charge of +5 the defect was also relaxed from the structure and spin that it has in DD-RSH-CAM, which gave no clearly lower state that it holds tightly. At a charge of +3 the defect was also relaxed from the structure and spin that it has in DD-RSH-CAM, which gave a lower state than it had until then. Last, this hybrid relaxed the defect straight from each supplied structure. At +3 that gave the state that counts, whose gain on relaxing is from there.", "With r²SCAN, VASP also relaxed the states that are stable or nearly so in a larger supercell, of 140 atoms whose images lie 12.4 Å apart, and corrected them likewise. That changed their energies by −0.33 eV at +4, +0.19 eV at +3 and −0.06 eV at +2. HSE06 wasn't run in that cell, and its energies at those charges are given the same changes. A still larger cell might move a level by up to as much again, either way. Any other charge takes the change of the nearest one that was repeated.", "As the Fermi level rises through the gap, the defect's charge seems to go from +3 to +2, then +1, then 0. (+3/+2) lies 0.93 eV above the valence-band top and 1.61 eV below the conduction-band bottom. (+2/+1) isn't settled: at a charge of +1, a further electron may well be held like the one before it, but this method can't show by how much. (+1/0) isn't settled: at a charge of +1, a further electron may well be held like the one before it, but this method can't show by how much. It isn't known whether the defect can turn negative.", "Counting from the valence-band top, the study from r²SCAN's energies, in the same gap, has (+3/+2) at 1.14 eV; (+2/+1) not settled; (+1/0) not settled. Not all of that study's levels are settled.", "At a charge of +3, with four unpaired electrons and 91% of the atoms' spin on one Mn, it has 5 O at 1.88 to 2.17 Å, and one Zn atom has moved 2.2 Å away from it. At a charge of +2, with five unpaired electrons and 88% of the atoms' spin on one Mn, it has 5 O at 1.95 to 2.26 Å, and one Zn atom has moved 1.0 Å away from it.", "The defect's own relaxation in HSE06 gained 0.18 eV at +5, 0.05 eV at +4, 0.03 eV at +3, 0.02 eV at +2 and 0.19 eV at +1.", "At a charge of +3 the defect can capture an electron from the conduction-band bottom, which frees 1.61 eV. Its luminescence isn't settled, since with the atoms held the charge of +2 didn't stay on the defect, so these numbers are only for information. An atom moves by 1.5 Å or more, even to the nearest copy of the final structure. Any error in HSE06's gap passes into these energies. So this capture's relaxation may include a step from one well to another, which one pair of parabolas doesn't describe, and no phonon energy, Huang–Rhys factor, barrier or width is given.", "At a charge of +3 at least one starting structure didn't settle, or moved atoms too far out for this cell, and is left out. Where Mn has a partly filled d or f shell, its levels are less sure, since its starting structures and spins come mostly from semilocal functionals, and a hybrid too can misplace such a shell.", "These further numbers aren't settled. Another state at a charge of +1 isn't counted, since some of the charge is in a band. If it is counted, then by HSE06's own states, at +5, +4, +3, +2 and +1, (+2/+1) lies 0.25 eV inside the conduction band. The energy of so spread an electron depends on the cell. At its one k-point, the perfect crystal's lowest empty level lies 0.87 eV above the conduction-band bottom, and the electron gains up to 0.15 eV by exchange with itself.", "HSE06 often makes so wide a gap too narrow, by a few tenths of an eV or, in the widest, by over 2 eV, so levels may lie further from one edge or both than is given, and one just inside the true gap may be missed."], "on DD-RSH-CAM": ["Our DFT code then relaxed the perfect cell and nine of the defect's structures in DD-RSH-CAM, on the same lattice. The perfect cell's atoms moved by up to 0.01 Å, which gained 0.01 eV, and the defect's structures were given the same moves beforehand. The valence-band top and the gap of 3.94 eV are DD-RSH-CAM's by our DFT code for the crystal's own cell, whose atoms were relaxed likewise, but on a k-mesh and with its symmetry kept. That hardly changed the gap. DD-RSH-CAM's share of exact exchange falls from 100% at short range to 23% at long range, which is the inverse of the crystal's electronic permittivity, and is half way between at 0.3 Å.", "At each structure's end our DFT code searched for a lower electronic state, with the net spin free. The atoms were held in that search, so it can miss a state that is lower only once they have moved. At a charge of +1 it found a state 4.20 eV lower, with a net moment of 6.0 μB, which isn't counted, since a carrier is in a band or a wide orbital there, which gains too much by exchange with itself in so small a cell.", "At a charge of +3 the defect was also relaxed from the structure and spin that it has in HSE06, which gave no clearly lower state that it holds tightly. Last, this hybrid relaxed the defect straight from each supplied structure. At +3 that gave the state that counts, whose gain on relaxing is from there.", "With r²SCAN, VASP also relaxed the states that are stable or nearly so in a larger supercell, of 140 atoms whose images lie 12.4 Å apart, and corrected them likewise. That changed their energies by −0.33 eV at +4, +0.19 eV at +3 and −0.06 eV at +2. DD-RSH-CAM wasn't run in that cell, and its energies at those charges are given the same changes. A still larger cell might move a level by up to as much again, either way. Any other charge takes the change of the nearest one that was repeated.", "As the Fermi level rises through the gap, the defect's charge seems to go from +3 to +2, then +1, then 0. (+3/+2) lies 1.58 eV above the valence-band top and 2.37 eV below the conduction-band bottom. (+2/+1) isn't settled: at a charge of +1, a further electron may well be held like the one before it, but this method can't show by how much. (+1/0) isn't settled: at a charge of +1, a further electron may well be held like the one before it, but this method can't show by how much. It isn't known whether the defect can turn negative.", "Counting from the valence-band top, the study from r²SCAN's energies, in HSE06's gap of 2.5 eV, has (+3/+2) at 1.14 eV; (+2/+1) not settled; (+1/0) not settled. That puts (+3/+2) 1.40 eV below HSE06's conduction-band bottom. Not all of that study's levels are settled.", "At a charge of +3, with four unpaired electrons and 94% of the atoms' spin on one Mn, it has 5 O at 1.87 to 2.15 Å, and one Zn atom has moved 2.2 Å away from it. At a charge of +2, with five unpaired electrons and 91% of the atoms' spin on one Mn, it has 5 O at 1.97 to 2.24 Å, and one Zn atom has moved 1.0 Å away from it.", "The defect's own relaxation in DD-RSH-CAM gained 0.44 eV at +5, 0.11 eV at +4, 0.08 eV at +3, 0.05 eV at +2 and 0.47 eV at +1.", "At a charge of +3 the defect can capture an electron from the conduction-band bottom, which frees 2.37 eV. Its luminescence isn't settled, since the larger supercell changed its two charges' energies unequally, and gave no relaxation energy that applies to it. The atoms then rearrange, by 26.1 amu^½ Å in mass-weighted distance. An atom moves by 1.5 Å or more, even to the nearest copy of the final structure. Any error in DD-RSH-CAM's gap passes into these energies. So this capture's relaxation may include a step from one well to another, which one pair of parabolas doesn't describe, and no phonon energy, Huang–Rhys factor, barrier or width is given.", "At a charge of +3 at least one starting structure didn't settle, or moved atoms too far out for this cell, and is left out. Where Mn has a partly filled d or f shell, its levels are less sure, since its starting structures and spins come mostly from semilocal functionals, and a hybrid too can misplace such a shell.", "These further numbers aren't settled. Another state at a charge of +1 isn't counted, since some of the charge is in a band. If it is counted, then by DD-RSH-CAM's own states, at +5, +4, +3, +2 and +1, (+2/+1) lies 0.01 eV inside the conduction band. The energy of so spread an electron depends on the cell. At its one k-point, the perfect crystal's lowest empty level lies 0.88 eV above the conduction-band bottom, and the electron gains up to 0.43 eV by exchange with itself.", "In our tests on oxides of Zn, Cd or main-group metals, DD-RSH-CAM's gap was usually wider than the measured one, in nine of them by 0.7 eV on average. So this gap may be too wide, and levels may lie nearer one edge or both than is given."]}, "run_times": ["HSE06 single point, with a search for lower states, in our DFT code (72 atoms): 217 s on 8 vCPUs (AMD EPYC).", "HSE06 relaxation, with a search for lower states, in our DFT code (72 atoms): 137 s on 8 vCPUs (AMD EPYC).", "HSE06 band edges of the host in our DFT code (4 atoms): 7 s on 16 vCPUs (AMD EPYC).", "HSE06 relaxation of the host's own cell in our DFT code (4 atoms): 24 s on 8 vCPUs (Intel Xeon).", "HSE06 band edges of the host in our DFT code (4 atoms): 31 s on 8 vCPUs (Intel Xeon).", "HSE06 relaxation, with a search for lower states, in our DFT code, 9 runs (73 atoms): 18 to 49 s each on one H200.", "DD-RSH-CAM single point, with a search for lower states, in our DFT code (72 atoms): 311 s on 8 vCPUs (AMD EPYC).", "DD-RSH-CAM relaxation, with a search for lower states, in our DFT code (72 atoms): 222 s on 8 vCPUs (AMD EPYC).", "DD-RSH-CAM band edges of the host in our DFT code (4 atoms): 9 s on 16 vCPUs (AMD EPYC).", "DD-RSH-CAM relaxation of the host's own cell in our DFT code (4 atoms): 46 s on 8 vCPUs (Intel Xeon).", "DD-RSH-CAM band edges of the host in our DFT code (4 atoms): 44 s on 8 vCPUs (Intel Xeon).", "DD-RSH-CAM relaxation, with a search for lower states, in our DFT code, 9 runs (72 to 73 atoms): 19 to 153 s each on one H200.", "HSE06 relaxation, with a search for lower states, in our DFT code, 2 runs (73 atoms): 20 to 22 s each on one H100.", "HSE06 single point, with a search for lower states, in our DFT code (73 atoms): 15 s on one H100.", "DD-RSH-CAM relaxation, with a search for lower states, in our DFT code, 2 runs (73 atoms): 36 to 59 s each on one H100.", "DD-RSH-CAM single point, with a search for lower states, in our DFT code (73 atoms): 36 s on one H100.", "HSE06 single point of a reference in our DFT code (29 atoms): 1,838 s on 8 vCPUs (AMD EPYC).", "r²SCAN single point, with a search for lower states, in our DFT code, 3 runs (72 to 73 atoms): 30 to 178 s each on 8 vCPUs (AMD EPYC, AMD EPYC 9755, Intel Xeon).", "r²SCAN single point of a reference in our DFT code (29 atoms): 104 s on 8 vCPUs (AMD EPYC)."]}